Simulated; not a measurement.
{"formula": "Sr2PdAuP2", "space_group": "P-6m2", "property": "Bader charges", "method": {"name": "r²SCAN, with Bader's analysis of the density", "program": "our DFT code", "known_error": "In our tests on over 100 crystals, our DFT code's and VASP's mean charges of an element differed by 0.01 e in the median, and by about 0.3 e at most, in perchlorates, where our DFT code's match a calculation with all the electrons."}, "notes": ["Sites are numbered by element in the order of the structure's list, and are given only where an element's atoms differ by 0.05 e or more.", "A Bader charge is not an oxidation state: in a salt it's usually smaller, and in an alloy it also counts how the atoms share the space.", "Our own script averages the atoms' charges, and gives any maximum of the density on a bond between two like atoms of a non-metal or metalloid to those atoms.", "Electrons between the atoms, as in an electride, count as an atom's unless the density has a maximum there.", "The values leave out spin–orbit coupling."], "values": {"mean_charges_e": {"Sr": 1.45, "Pd": -0.56, "Au": -0.62, "P": -0.87}, "charges_of_unlike_sites_e": {"P1": -0.73, "P2": -1.01}, "mean_basin_volumes_Å3": {"Sr": 18.4, "Pd": 23.3, "Au": 26.1, "P": 24.6}}, "structure": {"cell": {"a": 4.228, "c": 8.753}, "sites": [["Sr", "2g", 0, 0, 0.2416], ["Pd", "1c", "1/3", "2/3", 0], ["Au", "1f", "2/3", "1/3", 0.5], ["P", "1d", "1/3", "2/3", 0.5], ["P", "1e", "2/3", "1/3", 0]], "relaxed_in": "r²SCAN", "starting_structure": "a calculated one from the Open Quantum Materials Database"}, "ground_state": {"method": "r²SCAN", "program": "our DFT code", "energy_above_hull_meV_per_atom": 0, "magnetic_order": "none"}, "run_times": {"this_property": ["Our DFT code, r²SCAN single point with Bader charges (6 atoms, 864 k-points): 20 s on 4 vCPUs (AMD EPYC)."]}}